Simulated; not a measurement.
{"property": "hyperfine couplings of a paramagnetic defect, as ESR and ENDOR would see them", "host": "wurtzite AlN", "formula": "AlN", "defect": "Ge on a site of N", "symbol": "Ge_N", "charge": 0, "spin_S": "1/2", "method": "Every coupling is calculated by DFT, and not measured, in the plane-wave PAW program VASP 6.6.1 (a patched build), with the tensors as in Szász, Hornos, Marsman and Gali (Phys. Rev. B 88, 075202). Each is under its method's name: the screened hybrid HSE06; DD-PBE0, an unscreened hybrid with a share of 1/ε∞ = 0.236 of exact exchange (with ε∞ from r²SCAN in our DFT code); the meta-GGA r²SCAN; or the GGA PBEsol. With less exact exchange a trapped carrier tends to spread further. The cell has 160 sites, on r²SCAN's lattice from our DFT code, with the Γ point alone, a cutoff of 400 eV and the PAW files Al_GW, Ge_d_GW and N. The starting structure and the spin came from an earlier search over sites, shapes and spins, in r²SCAN and HSE06 in our DFT code. HSE06 relaxed it at that spin, aiming at forces under 0.05 eV/Å. Each method was then made self-consistent at that one structure and spin, from HSE06's orbitals. To show the one k-point's error, which is probably smaller in the hybrids, PBEsol was also run on a 2×2×2 Monkhorst–Pack mesh. The contact term includes VASP's perturbative term for the core's polarisation at N, which VASP finds with a GGA's potential in every method. It leaves out the frozen core's polarisation at Al and Ge. The calculation is scalar-relativistic, with no spin–orbit coupling, and so has no g shift and no orbital term. It has no vibrations either. Nuclear spins, moments and abundances are from EasySpin's table, after Stone (IAEA INDC(NDS)-0658 and 0650).", "lab_check": "For nuclei other than transition-metal guests' own, the method passed its check against 73 measured couplings of 45 centres: HSE06's median error in a coupling's size was 7%, with 65 within 30%. DD-PBE0's was 7%, r²SCAN's 10% and PBEsol's 19%. HSE06's median error in 16 measured quadrupole couplings' sizes was 8%, and 58 of 71 centres had the point group of their source's model. Signs weren't checked, and many of the measured values were read from abstracts or from others' tables. Another 8 measured centres have no finished calculation.", "known_error": "In tests in HSE06 on a few centres, the largest coupling of the atom with the most spin changed by up to 7% in a cell twice as large (5 centres, in SiC, AlN, Si₃N₄ and HfO₂), by up to 3% with a higher cutoff and finer grids (9 centres), and by under 1% when relaxed further (10). In the first two of those tests, weaker couplings changed by up to 11% and 6%. All of those were at the Γ point. For five more centres in smaller cells of InGaZnO₄, In₂O₃ and ZnO, three of them at a mean-value point, the higher cutoff and finer grids changed none by over 4%. In narrower gaps the spin reaches further, and the errors are larger: for Se⁺ in Si, in PBEsol, 512 sites on a mesh changed the nearest Si's coupling by about 20%, and a weaker one by over a factor of two. Each PAW file was tested on a few small radicals or free ions, against all-electron X2C in PySCF in the same functional, with the coupling's operator by our own code. Each isotope below has VASP's error in a for the worst test with s-like spin, and for the worst with pure p or d spin, whose a comes from polarisation alone, where there was such a test. Those errors are percentages of the all-electron HSE06 value, and a positive one lies on the side away from zero. With p or d spin, much of r²SCAN's and PBEsol's difference from HSE06 in a is this error in the core's treatment, so b and the atoms' spins compare the functionals more fairly. The field gradients weren't tested in that way. Quadrupole couplings of B, Zn, Ga, Ge and In may be somewhat off. Searching 47 defects again, with three times the random moves, found a state that was over 0.1 eV lower at 5 of their 154 stable charges (3%), all in oxides.", "definitions": "Couplings are for H = S·A·I, with the state's whole spin S, and include the sign of the isotope's magnetic moment. The isotropic part a is the contact term. The axial part b is half of the dipolar principal value of largest size, so an axial tensor has a + 2b along its axis and a − b across it. At g = 2, 28.0 MHz splits a line by 1 mT. Vzz is the electric field gradient's principal value of largest size, and η is |Vxx − Vyy|/|Vzz|. In the methods other than HSE06, b and Vzz are from the principal values whose axes lie nearest to HSE06's. An atom's spin is the net spin, in electrons, of all the space that is nearer to it than to any other atom, so a vacancy's is shared among its neighbours. The parts by angular momentum are those within its PAW sphere, which misses much of a diffuse orbital and can take in some of a neighbour's. Places are in Å from the defect's middle. They and the axes are in the Cartesian frame of the primitive cell below. A small v is a vacancy.", "notes": ["The quadrupole coupling of Al may be somewhat too small, through its PAW file."], "structure_in_HSE06": {"in_words": "One Ge lies on a 4-fold site of N, with 4 Al at 2.24 to 2.28 Å.", "atoms_as_element_x_y_z_spin": ["Ge 0.00 0.00 0.00 0.46", "Al -0.05 -2.08 0.82 0.02", "Al 0.02 0.03 -2.26 0.01", "Al 1.77 1.16 0.82 0.10", "Al -1.79 1.12 0.87 0.12"]}, "spin_on_all_atoms_by_element": {"HSE06": {"Al": 0.26, "Ge": 0.46, "N": 0.28}, "DD-PBE0": {"Al": 0.26, "Ge": 0.45, "N": 0.28}, "r²SCAN": {"Al": 0.25, "Ge": 0.45, "N": 0.3}, "PBEsol": {"Al": 0.26, "Ge": 0.42, "N": 0.32}, "PBEsol on the mesh": {"Al": 0.27, "Ge": 0.42, "N": 0.31}}, "isotopes": {"⁷³Ge": {"I": "9/2", "γ/2π_MHz/T": -1.49, "Q_barn": -0.19, "natural_abundance_percent": 7.73, "tests_on_radicals": {"with s-like spin": {"all_electron_a_in_HSE06_MHz": -209, "VASP's_error_percent": {"HSE06": -3, "r²SCAN": -4, "PBEsol": 0}}, "with pure p spin": {"all_electron_a_in_HSE06_MHz": -60.2, "VASP's_error_percent": {"HSE06": -12, "r²SCAN": -18, "PBEsol": 1}}, "VASP's_error_in_b_in_HSE06_percent": -1}}, "²⁷Al": {"I": "5/2", "γ/2π_MHz/T": 11.103, "Q_barn": 0.1466, "natural_abundance_percent": 100.0, "tests_on_radicals": {"with s-like spin": {"all_electron_a_in_HSE06_MHz": 640, "VASP's_error_percent": {"HSE06": -1, "r²SCAN": -5, "PBEsol": 0}}, "with pure p spin": {"all_electron_a_in_HSE06_MHz": -118, "VASP's_error_percent": {"HSE06": 4, "r²SCAN": 11, "PBEsol": -4}}, "VASP's_error_in_b_in_HSE06_percent": 0}}, "¹⁴N": {"I": "1", "γ/2π_MHz/T": 3.078, "Q_barn": 0.02044, "natural_abundance_percent": 99.632, "tests_on_radicals": {"with s-like spin": {"all_electron_a_in_HSE06_MHz": 127, "VASP's_error_percent": {"HSE06": 2, "r²SCAN": 13, "PBEsol": 5}}, "with pure p spin": {"all_electron_a_in_HSE06_MHz": 26.2, "VASP's_error_percent": {"HSE06": 6, "r²SCAN": 67, "PBEsol": 22}}, "VASP's_error_in_b_in_HSE06_percent": 3}}}, "about_the_shells": "No symmetry was imposed on the runs. The approximate point group has those of the crystal's operations that keep the nearby atoms within 0.07 Å (0.2 Å in a flexible network, if its bonds match), and the main spins and their couplings within 15%, in HSE06 or on a mesh if one was run. Spins and tensors are averaged over it, since the supercell and its k-point often have less symmetry than the defect. Where they split like nuclei by more than that, the group found is too low. A shell is the nuclei of one element that lie about as far from the defect's middle and whose principal values match within about 5% of the largest, by symmetry or by chance. Its values are their mean, and its place, neighbours and axis are those of one of them. Only the defect's own atoms, those with the most spin and the most strongly coupled are given, and none that lies nearly as close to the defect's image in the next cell. The values are for one frozen structure, whose spin can be gathered on fewer atoms than ESR finds. A real centre that hops or tunnels between like distortions shows their average, and one on another of the host's sites may differ.", "approximate_point_group": "C1", "shells": [{"nucleus": "⁷³Ge", "count": 1, "role": "the defect's own and the one with the most spin in HSE06", "place_Å": "0.00 0.00 0.00", "neighbours": "4 Al at 2.24 to 2.28 Å", "spin_on_each_atom": {"HSE06": 0.456, "DD-PBE0": 0.454, "r²SCAN": 0.449, "PBEsol": 0.421, "PBEsol on the mesh": 0.423}, "spin_in_its_sphere_in_HSE06": {"s": 0.004, "p": 0.315, "d": 0.003}, "isotropic_a_MHz": {"PBEsol": 5.23, "PBEsol on the mesh": 5.57}, "axial_b_MHz": {"HSE06": -31.9, "DD-PBE0": -31.9, "r²SCAN": -32.2, "PBEsol": -30.0, "PBEsol on the mesh": -30.0}, "principal_values_in_HSE06_MHz": [-49.8, 46.3, 45.7], "axis_of_b_in_HSE06": "0.96 -0.21 0.18", "quadrupole_coupling_eQVzz/h_MHz": {"HSE06": -134, "DD-PBE0": -134, "r²SCAN": -133, "PBEsol": -124, "PBEsol on the mesh": -126}, "η_in_HSE06": 0.11}, {"nucleus": "²⁷Al", "count": 1, "place_Å": "-1.79 1.12 0.87", "from_the_nearest_atom_with_the_most_spin_Å": 2.28, "neighbours": "3 N at 1.85 to 1.88 Å and 1 Ge at 2.28 Å", "spin_on_each_atom": {"HSE06": 0.124, "DD-PBE0": 0.123, "r²SCAN": 0.119, "PBEsol": 0.11, "PBEsol on the mesh": 0.109}, "spin_in_its_sphere_in_HSE06": {"s": 0.013, "p": 0.041, "d": 0.014}, "isotropic_a_MHz": {"HSE06": 106, "DD-PBE0": 106, "r²SCAN": 105, "PBEsol": 91.2, "PBEsol on the mesh": 93.7}, "axial_b_MHz": {"HSE06": 18.1, "DD-PBE0": 18.1, "r²SCAN": 17.4, "PBEsol": 15.9, "PBEsol on the mesh": 15.7}, "principal_values_in_HSE06_MHz": [143, 88.8, 87.7], "axis_of_b_in_HSE06": "0.78 -0.49 -0.40", "quadrupole_coupling_eQVzz/h_MHz": {"HSE06": 7.24, "DD-PBE0": 7.22, "r²SCAN": 6.57, "PBEsol": 6.52, "PBEsol on the mesh": 6.52}, "η_in_HSE06": 0.38}, {"nucleus": "²⁷Al", "count": 1, "place_Å": "1.77 1.16 0.82", "from_the_nearest_atom_with_the_most_spin_Å": 2.27, "neighbours": "3 N at 1.85 to 1.89 Å and 1 Ge at 2.27 Å", "spin_on_each_atom": {"HSE06": 0.096, "DD-PBE0": 0.096, "r²SCAN": 0.092, "PBEsol": 0.088, "PBEsol on the mesh": 0.087}, "spin_in_its_sphere_in_HSE06": {"s": 0.009, "p": 0.031, "d": 0.011}, "isotropic_a_MHz": {"HSE06": 74.6, "DD-PBE0": 74.9, "r²SCAN": 72.8, "PBEsol": 63.4, "PBEsol on the mesh": 64.1}, "axial_b_MHz": {"HSE06": 14.1, "DD-PBE0": 14.1, "r²SCAN": 13.6, "PBEsol": 12.5, "PBEsol on the mesh": 12.3}, "principal_values_in_HSE06_MHz": [103, 61.1, 59.9], "axis_of_b_in_HSE06": "0.76 0.55 0.34", "quadrupole_coupling_eQVzz/h_MHz": {"HSE06": 5.38, "DD-PBE0": 5.39, "r²SCAN": 4.85, "PBEsol": 4.94, "PBEsol on the mesh": 4.93}, "η_in_HSE06": 0.79}, {"nucleus": "¹⁴N", "count": 2, "place_Å": "3.13 0.07 0.11", "from_the_nearest_atom_with_the_most_spin_Å": 3.14, "neighbours": "4 Al at 1.88 to 1.91 Å", "spin_on_each_atom": {"HSE06": 0.071, "DD-PBE0": 0.071, "r²SCAN": 0.073, "PBEsol": 0.075, "PBEsol on the mesh": 0.067}, "spin_in_its_sphere_in_HSE06": {"s": 0.005, "p": 0.048}, "isotropic_a_MHz": {"HSE06": 13.2, "DD-PBE0": 13.1, "r²SCAN": 15.1, "PBEsol": 10.7, "PBEsol on the mesh": 11.9}, "core's_part_of_a_in_HSE06_MHz": -3.5, "axial_b_MHz": {"HSE06": 3.68, "DD-PBE0": 3.7, "r²SCAN": 3.84, "PBEsol": 3.78, "PBEsol on the mesh": 3.25}, "principal_values_in_HSE06_MHz": [20.5, 9.5, 9.45], "axis_of_b_in_HSE06": "1.00 0.04 -0.03", "quadrupole_coupling_eQVzz/h_MHz": {"HSE06": 0.32, "DD-PBE0": 0.31, "r²SCAN": 0.32, "PBEsol": 0.28, "PBEsol on the mesh": 0.29}, "η_in_HSE06": 0.35}, {"nucleus": "²⁷Al", "count": 1, "place_Å": "0.02 0.03 -2.26", "from_the_nearest_atom_with_the_most_spin_Å": 2.26, "neighbours": "3 N at 1.88 to 1.89 Å and 1 Ge at 2.26 Å", "spin_on_each_atom": {"HSE06": 0.005, "DD-PBE0": 0.006, "r²SCAN": 0.004, "PBEsol": 0.009, "PBEsol on the mesh": 0.01}, "spin_in_its_sphere_in_HSE06": {"s": -0.002, "p": -0.002, "d": 0.002}, "isotropic_a_MHz": {"HSE06": -14.5, "DD-PBE0": -14.1, "r²SCAN": -14.7, "PBEsol": -10.8, "PBEsol on the mesh": -10.1}, "axial_b_MHz": {"HSE06": 0.59, "DD-PBE0": 0.59, "r²SCAN": 0.53, "PBEsol": 0.61, "PBEsol on the mesh": 0.8}, "principal_values_in_HSE06_MHz": [-15.2, -14.8, -13.3], "axis_of_b_in_HSE06": "-0.54 -0.04 0.84", "quadrupole_coupling_eQVzz/h_MHz": {"HSE06": 3.3, "DD-PBE0": 3.29, "r²SCAN": 3.07, "PBEsol": 3.29, "PBEsol on the mesh": 3.38}, "η_in_HSE06": 0.45}, {"nucleus": "²⁷Al", "count": 1, "place_Å": "-0.05 -2.08 0.82", "from_the_nearest_atom_with_the_most_spin_Å": 2.24, "neighbours": "3 N at 1.87 to 1.89 Å and 1 Ge at 2.24 Å", "spin_on_each_atom": {"HSE06": 0.018, "DD-PBE0": 0.018, "r²SCAN": 0.017, "PBEsol": 0.02, "PBEsol on the mesh": 0.022}, "spin_in_its_sphere_in_HSE06": {"s": -0.001, "p": 0.001, "d": 0.004}, "isotropic_a_MHz": {"HSE06": -9.54, "DD-PBE0": -9.32, "r²SCAN": -10.2, "PBEsol": -6.42, "PBEsol on the mesh": -4.69}, "axial_b_MHz": {"HSE06": 2.0, "DD-PBE0": 1.98, "r²SCAN": 1.96, "PBEsol": 1.84, "PBEsol on the mesh": 2.14}, "principal_values_in_HSE06_MHz": [-11.9, -11.2, -5.55], "axis_of_b_in_HSE06": "0.48 0.86 -0.19", "quadrupole_coupling_eQVzz/h_MHz": {"HSE06": 1.76, "DD-PBE0": 1.76, "r²SCAN": 1.84, "PBEsol": 1.77, "PBEsol on the mesh": 1.59}, "η_in_HSE06": 0.34}, {"nucleus": "²⁷Al", "count": 1, "caution": "Some of these results are doubtful; see the notes after them.", "place_Å": "4.69 0.95 0.69", "from_the_nearest_atom_with_the_most_spin_Å": 4.83, "neighbours": "4 N at 1.87 to 1.90 Å", "spin_on_each_atom": {"HSE06": 0.006, "DD-PBE0": 0.006, "r²SCAN": 0.006, "PBEsol": 0.007, "PBEsol on the mesh": 0.009}, "spin_in_its_sphere_in_HSE06": {"s": 0.001, "p": 0.003, "d": 0.002}, "isotropic_a_MHz": {"HSE06": 5.44, "DD-PBE0": 5.62, "r²SCAN": 7.82, "PBEsol": 6.88, "PBEsol on the mesh": 18.7}, "axial_b_MHz": {"HSE06": 1.71, "DD-PBE0": 1.73, "r²SCAN": 1.79, "PBEsol": 1.89, "PBEsol on the mesh": 1.72}, "principal_values_in_HSE06_MHz": [8.86, 3.76, 3.7], "axis_of_b_in_HSE06": "0.85 0.43 0.30", "quadrupole_coupling_eQVzz/h_MHz": {"HSE06": 2.22, "DD-PBE0": 2.22, "r²SCAN": 2.18, "PBEsol": 2.12, "PBEsol on the mesh": 2.17}, "η_in_HSE06": 0.94, "notes_on_the_results": {"caution": ["Between the one k-point and the mesh, PBEsol differs by over a third in this shell's largest hyperfine coupling, so every method is rough there."]}}, {"nucleus": "¹⁴N", "count": 2, "place_Å": "-1.60 0.97 -2.51", "from_the_nearest_atom_with_the_most_spin_Å": 3.13, "neighbours": "4 Al at 1.87 to 1.89 Å", "spin_on_each_atom": {"HSE06": 0.029, "DD-PBE0": 0.029, "r²SCAN": 0.032, "PBEsol": 0.033, "PBEsol on the mesh": 0.036}, "spin_in_its_sphere_in_HSE06": {"s": 0.002, "p": 0.019}, "isotropic_a_MHz": {"HSE06": 5.42, "DD-PBE0": 5.34, "r²SCAN": 6.29, "PBEsol": 4.7, "PBEsol on the mesh": 5.23}, "core's_part_of_a_in_HSE06_MHz": -1.36, "axial_b_MHz": {"HSE06": 1.51, "DD-PBE0": 1.51, "r²SCAN": 1.7, "PBEsol": 1.65, "PBEsol on the mesh": 1.75}, "principal_values_in_HSE06_MHz": [8.45, 3.93, 3.88], "axis_of_b_in_HSE06": "0.48 -0.35 0.80", "quadrupole_coupling_eQVzz/h_MHz": {"HSE06": -0.57, "DD-PBE0": -0.57, "r²SCAN": -0.55, "PBEsol": -0.51, "PBEsol on the mesh": -0.48}, "η_in_HSE06": 0.74}], "agreement_between_methods": {"about": "Each is against HSE06. The overlap is 1 − Σ|s − s′|/Σ(|s| + |s′|) over all atoms, and is 1 where their spins are the same. The counts and the mean are over the shells above that have a principal value of 5 MHz or more in HSE06, and the mean is of the changes' sizes, in the principal value whose axis lies nearest to that of HSE06's largest. DD-PBE0 has nearly HSE06's share of exact exchange in this host, so their agreement is little test.", "DD-PBE0": {"overlap_of_the_atoms'_spins": 1.0, "shells_with_the_same_sign_of_a": "8 of 8", "same_strongest_shell": true, "mean_change_in_the_largest_principal_value_percent": 2}, "r²SCAN": {"overlap_of_the_atoms'_spins": 0.98, "shells_with_the_same_sign_of_a": "8 of 8", "same_strongest_shell": true, "mean_change_in_the_largest_principal_value_percent": 9}, "PBEsol": {"overlap_of_the_atoms'_spins": 0.94, "shells_with_the_same_sign_of_a": "8 of 8", "same_strongest_shell": true, "mean_change_in_the_largest_principal_value_percent": 16}}, "host_crystal": {"space_group": "P6_3mc", "primitive_cell_Å": ["3.1071 0.0000 0.0000", "-1.5536 2.6908 0.0000", "0.0000 0.0000 4.9789"], "supercell_matrix": [[-4, 0, 0], [1, -2, 2], [2, 5, 0]], "nearest_image_Å": 12.4}, "run_times": ["a rough start in PBEsol or PBEsol+U, an HSE06 relaxation, and the couplings in HSE06 and then in the three other methods, and in PBEsol on a mesh, in VASP (160 atoms): 3,136 s on 16 vCPUs (Intel Xeon)."]}